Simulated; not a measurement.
{"formula": "Pd8PtZn2", "space_group": "C2/m", "property": "optical response and colour of a metal", "method": {"name": "r²SCAN", "program": "dft", "known_error": "In our tests on 21 metals, its reflectance near 633 nm missed the measured one by 4 percentage points in the median, but by 19 to 28 in copper, TiN and AuAl₂, and in an earlier test by 38 in VN."}, "notes": ["The spectrum is that of independent particles, without local fields or spin–orbit coupling. The free electrons' damping isn't calculated, but taken as 0.1 eV. The transitions between bands are smeared by 0.1 eV, and their lifetimes, which would smooth peaks and dips, are left out.", "A reflectance is a flat surface's at normal incidence, and the colour is that of its mirror reflection in daylight. They and ε are means over polarisations. The film is free-standing and has that mean ε, and the sunlight is AM1.5G. The sphere is far smaller than the wavelength, and a value for a range is a mean over photon energy.", "The lowest plasmon is taken as the first energy at which ε₁ rises through zero with an ε₂ under 2, or under 5 if that zero is sharp."], "values": {"unscreened_plasma_energy_of_free_electrons_eV": 3.6, "least_unscreened_plasma_energy_over_polarisations_eV": 3.14, "polarisation_of_plasmon_and_onset": "in the direction in which the crystal conducts best", "lowest_plasmon_eV": null, "interband_onset_eV": null, "reflectance_percent": {"450 nm": 62, "550 nm": 66, "633 nm": 68, "650 nm": 69}, "permittivity_at_633_nm": {"ε1": -13, "ε2": 22}, "interband_ε2": {"0.5 eV": 104, "0.75 eV": 77, "1 eV": 59, "1.25 eV": 45, "1.5 eV": 35, "2 eV": 21, "3 eV": 11, "5 eV": 5.3}, "plasmonic_quality_−ε1/ε2_at_633_nm": 0.59, "colour_CIELAB": {"L*": 85, "a*": 0, "b*": 4, "C*": 4}, "sunlight_absorbed_by_an_opaque_piece_percent": 30, "daylight_through_a_10_nm_film_percent": 21, "width_of_hyperbolic_range_eV": 0.0, "absorption_of_a_small_sphere_in_water_um2_per_um3": {"400 to 700 nm": 16, "700 to 1350 nm": 3.3}, "mean_interband_ε2_from_800_to_2500_nm": 61}, "structure": {"cell": {"a": 13.997, "b": 3.915, "c": 6.095, "beta": 105.2}, "sites": [["Pd", "4i", 0.091, 0, 0.4501], ["Pd", "4i", 0.1824, 0, 0.9114], ["Pd", "4i", 0.2723, 0, 0.3663], ["Pd", "4i", 0.4554, 0, 0.2649], ["Pt", "2a", 0, 0, 0], ["Zn", "4i", 0.3623, 0, 0.8165]], "relaxed_in": "r²SCAN", "starting_structure": "a calculated one from the Alexandria database"}, "ground_state": {"method": "r²SCAN", "program": "dft", "energy_above_hull_meV_per_atom": 13, "magnetic_order": "none"}, "notes_on_the_results": {"notes": ["The free electrons' plasma energy is 3.60 eV (4.0 at 43° from c, 3.6 along b and 3.1 at 28° from a). The plasmon is given for light polarised in the direction in which the crystal conducts best. That polarisation's ε₁ first rises through zero at 7.44 eV, but with an ε₂ of 2.5 that is too damped to count as a plasmon. With such a loss a zero counts only if its width is under a fifth of its energy, and this one's width is 3.55 eV. That polarisation has no plasmon up to 24 eV.", "For light polarised in the direction in which the crystal conducts best, the ε₂ of the transitions between bands is already over 1 at 0.3 eV, the lowest energy that is looked at, so no onset is given.", "At 633 nm, depending on the polarisation, the reflectance runs from 66 to 70%, a contrast of 4 points.", "The absorption of a small sphere of it in water has no strong, clear peak between 0.5 and 5 eV, but rises to 96 μm² per μm³ by 5 eV. The sphere's plasmon needs ε₁ near −3.5 and a small ε₂.", "From 7.36 eV to 7.59 eV, ε₁ is negative for one polarisation and positive for another. But to count as hyperbolic it has to be larger in size than ε₂ in both, and no such range is 0.05 eV wide. Within that stretch it comes nearest at 7.45 eV, where ε is −0.13 + 2.7i along b and 0.13 + 2.5i at 3° from c."]}, "run_times": {"this_property": ["r²SCAN single point with independent-particle optics (11 atoms, 392 k-points, 196-point k-mesh for the optics, 189 bands, k·p interpolation between the k-points): 69 s on 16 vCPUs (AMD EPYC)."]}}